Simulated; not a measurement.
{"reaction": "Pt(MeCp)Me3 + H2O → Pt(MeCp)Me2(OH) + CH4", "what": "Exchange of Me in trimethyl(methylcyclopentadienyl)platinum with H2O, in the gas", "ligands": {"MeCp": "methylcyclopentadienyl", "Me": "methyl", "OH": "hydroxo"}, "about": "Each species is calculated as one uncharged molecule in vacuum, in its lowest form found, whatever its form in a real solid, liquid or vapour. Molecules are chosen to fill series, and some have never been made.", "series": ["Exchange of Me in Pt(MeCp)Me3 with a co-reactant, in the gas"], "method": {"program": "The DFT code, in Gaussian basis sets, with all electrons and scalar relativity (X2C).", "structures": "Shapes, conformers and spins were searched with the learned potential OrbMol-v2. The lowest few of each spin were then relaxed in PBE0-D3(BJ), which also gave the harmonic vibrations. That used x2c-TZVPPall on C and H, and the energies' basis on other atoms.", "energies": "Single points on those structures, each with a search for lower electronic states, in x2c-TZVPPall (quadruple zeta from K on) with added diffuse functions, and with no counterpoise correction. Open shells are unrestricted, and so is a singlet where that lowers it. Each species has the spin that is lowest in ωB97M-V, which is the main method. ωB97M(2) is a double hybrid. Its second-order term can fail badly for a partly filled d shell, above all in the first row.", "CCSD(T)": "On restricted Hartree–Fock orbitals, in x2c-TZVPPall, plus MP2's change on going to x2c-QZVPPall with added diffuse functions. Hf to Hg instead have cc-pwCVTZ-PP and cc-pwCVQZ-PP, with core potentials. The valence is correlated, with any shells just under it, and the rest is frozen. It isn't extrapolated to a complete basis.", "thermal_terms": "An ideal gas at 1 bar, of rigid rotors with PBE0-D3(BJ)'s unscaled harmonic vibrations. The entropy of modes under about 100 cm⁻¹ is damped by Grimme's formula. Only one conformer counts, so entropies and free energies of floppy molecules are rough. All the methods share these terms, and the spin–orbit shift.", "charges_and_bond_orders": "Intrinsic charges and spin populations come from the DFT code's own form of intrinsic atomic orbitals, and bond orders are Wiberg–Mayer indices in similar orbitals.", "spin_orbit_coupling": "Its shift is that of self-consistent two-component PBE0, in a triple-zeta basis with spin–orbit core potentials on heavy atoms. A light degenerate radical has its first-order lowering instead, and a free F, Cl or Br atom has its hydride's shift plus that lowering (an atom's from the DFT code's built-in PBE atom)."}, "check_against_measurements": "This reaction counts as unchecked, as the check had too few cases like it. On 30 measured exchange enthalpies (nearly all the mean, per ligand, of replacing all of a centre's halides, methyls or hydrides with HF or water), ωB97M-V is off by a mean of 5 kJ/mol (11%), and passes the marks that were set beforehand.", "check_of_the_search": "Of 139 random reactions that were searched again, with 2.5 times the effort and other random starts, 0 of 263 species and 2 of 32 saddles came out over 4 kJ/mol lower. The largest fall in a barrier was 41 kJ/mol (13%). The reaction enthalpies moved by a mean of 0.1 kJ/mol (0.04%). That leaves out 1 whose repeat hadn't ended.", "products_less_reactants": {"enthalpy_at_298_K_kJ_per_mol": {"ωB97M-V": 31.1, "PBE0-D3(BJ)": 30.4, "r²SCAN-D4": 14.8, "ωB97M(2)": 29.4, "CCSD(T)": 34.4}, "agreement": "The 5 values agree on its sign. They span 20 kJ/mol, or 63% of ωB97M-V's.", "its_parts_kJ_per_mol": {"ωB97M-V electronic energy": 33.8, "spin–orbit shift": -1.8, "PBE0-D3(BJ) zero-point energy": 0.3, "heating to 298 K": -1.2}, "PBE0-D3(BJ)_entropy_at_298_K_J_per_mol_K": -13, "ωB97M-V_Gibbs_energy_at_1_bar_kJ_per_mol": {"298 K": 35, "500 K": 37, "700 K": 38}, "D3(BJ)_dispersion's_part_of_PBE0's_value_kJ_per_mol": 5.6}, "barrier": {"path": "One step, in the reactant's spin, in which one molecule of the co-reactant binds to the centre, and passes a hydrogen to the leaving ligand's donor atom. No other mechanism was searched, and one may be faster. Any complex of the two reactants isn't calculated here. Where a Lewis acid meets a base such as NH3 or H2O, the barrier from their complex can be higher by 100 kJ/mol or more.", "search": "It's the lowest found in 24 tries with the learned potential OrbMol-v2, refined in PBE0-D3(BJ). Only the potential's own saddle, which lies close by, was followed downhill to both sides.", "check_against_measurements": "This kind of step is unchecked, as the check had no such case. A check on 9 measured activation energies (of β-hydride elimination from alkyls of B, Al and Ga, and of the decay of SiH4, Si2H6 and GeH4) missed its marks, as only 5 gave a saddle in PBE0. With ωB97M-V added for such saddles, 9 of the same cases give one, and ωB97M-V is off by a mean of 10 kJ/mol (6.3%), and most on Si2H6, whose saddle lies under its products. Its changes between like molecules are 83% off, and too few are clear for a verdict.", "from_the_separate_reactants_to_the_saddle_without_tunnelling": {"enthalpy_at_298_K_kJ_per_mol": {"ωB97M-V": 184.9, "PBE0-D3(BJ)": 165.5, "r²SCAN-D4": 142.1, "ωB97M(2)": 188.2, "CCSD(T)": 183.7}, "agreement": "The 5 values agree on its sign. They span 46 kJ/mol, or 25% of ωB97M-V's.", "its_parts_kJ_per_mol": {"ωB97M-V electronic energy": 198.9, "spin–orbit shift": -2.7, "PBE0-D3(BJ) zero-point energy": -6.6, "heating to 298 K": -4.7}, "PBE0-D3(BJ)_entropy_at_298_K_J_per_mol_K": -155, "ωB97M-V_Gibbs_energy_at_1_bar_kJ_per_mol": {"298 K": 231, "500 K": 263, "700 K": 293}, "D3(BJ)_dispersion's_part_of_PBE0's_value_kJ_per_mol": -11.2}, "saddle_in_PBE0-D3(BJ)": {"imaginary_wavenumber_cm⁻¹": 1111, "breaking": [{"bond": "O–H", "length_Å": 1.359, "order": 0.31}, {"bond": "Pt–C", "length_Å": 2.338, "order": 0.24}], "forming": [{"bond": "C–H", "length_Å": 1.308, "order": 0.53}, {"bond": "Pt–O", "length_Å": 2.151, "order": 0.28}], "moving_hydrogen's_intrinsic_charge_e": 0.27, "centre's_intrinsic_charge_e": 1.05, "atoms_Å": "Pt 0.000 0.000 0.000; C -1.625 0.719 1.089; C -2.496 1.401 0.122; C -2.395 2.839 -0.221; C -3.285 0.462 -0.472; C -2.993 -0.826 0.096; C -2.051 -0.683 1.085; H -1.320 1.223 2.000; H -1.471 3.030 -0.775; H -2.376 3.467 0.673; H -3.228 3.154 -0.849; H -3.979 0.644 -1.281; H -3.455 -1.758 -0.201; H -1.728 -1.441 1.782; C 0.889 -0.464 1.774; H 0.409 0.009 2.632; H 1.939 -0.164 1.767; H 0.846 -1.549 1.909; C 1.163 1.653 -0.109; H 0.911 2.314 0.719; H 0.922 2.110 -1.069; H 2.215 1.377 -0.062; C 1.586 -1.056 -1.354; H 1.394 -2.010 -1.848; H 2.322 -0.474 -1.912; H 2.024 -1.287 -0.383; O -0.580 0.320 -2.046; H 0.513 -0.443 -1.783; H -1.381 -0.182 -2.216"}}, "rates": {"method": "Transition-state theory for this one path, with no tunnelling or recrossing, for a free precursor molecule in 100 Pa of the co-reactant. It's capped where the step or its reverse would outrun the collisions of hard spheres 5 Å across. Where the two bind by over about 90 kJ/mol, most of the precursor can be held as their complex, and reacts more slowly than this. It's the forward rate alone, in the high-pressure limit, so a small molecule at a reactor's pressure can be far slower, and a surface far faster. The rates aren't checked against measurements, and an error of 10 kJ/mol changes one 8-fold at 300 °C. The methods share their entropies, whose error can be tenfold too, and isn't in the spread.", "200 °C": {"log10_of_the_rate_per_s": {"ωB97M-V": -18.5, "PBE0-D3(BJ)": -16.4, "r²SCAN-D4": -13.8, "ωB97M(2)": -18.9, "CCSD(T)": -18.4}, "spread_across_methods_in_powers_of_ten": 5.1, "in_ωB97M-V": {"set_by": "the saddle", "ΔH_kJ_per_mol": 186, "log10_of_the_prefactor_of_exp(−ΔH/RT)_per_s": 2.0}}, "300 °C": {"log10_of_the_rate_per_s": {"ωB97M-V": -14.9, "PBE0-D3(BJ)": -13.1, "r²SCAN-D4": -11.0, "ωB97M(2)": -15.2, "CCSD(T)": -14.8}, "spread_across_methods_in_powers_of_ten": 4.2, "in_ωB97M-V": {"set_by": "the saddle", "ΔH_kJ_per_mol": 186, "log10_of_the_prefactor_of_exp(−ΔH/RT)_per_s": 2.1}}, "400 °C": {"log10_of_the_rate_per_s": {"ωB97M-V": -12.3, "PBE0-D3(BJ)": -10.8, "r²SCAN-D4": -9.0, "ωB97M(2)": -12.5, "CCSD(T)": -12.2}, "spread_across_methods_in_powers_of_ten": 3.6, "in_ωB97M-V": {"set_by": "the saddle", "ΔH_kJ_per_mol": 187, "log10_of_the_prefactor_of_exp(−ΔH/RT)_per_s": 2.3}}}, "species": [{"species": "Pt(MeCp)Me3", "name": "trimethyl(methylcyclopentadienyl)platinum", "formula": "C9H16Pt", "spin": "singlet", "spins_tried": ["singlet", "triplet", "quintet"], "starts_relaxed": {"by the learned potential": 36, "by DFT, until clearly higher": 7}, "in_PBE0-D3(BJ)": {"bonds_to_the_centre": [{"ligand": "MeCp", "count": 1, "binds": "by 5 of its 5 possible donor atoms", "distances_Å": {"Pt–C": [2.305, 2.306, 2.306, 2.31, 2.331]}, "sum_of_those_bonds'_orders": 0.84, "ligand's_intrinsic_charge_e": -0.41}, {"ligand": "Me", "count": 3, "distances_Å": {"Pt–C": 2.051}, "bond_order": 0.72, "relaxed_force_constant_N_per_m": 253, "ligand's_intrinsic_charge_e": -0.2}], "angles_degrees": {"C–Pt–C": [85, 86], "C–Pt–MeCp": [128, 129]}, "centre's_charge_e": {"intrinsic": 1.02, "Bader": 0.53}, "dipole_moment_D": 1.99, "highest_filled_level_eV": -6.24, "orbital_gap_eV": 6.01, "zero_point_energy_kJ_per_mol": 584.1, "entropy_at_298_K_J_per_mol_K": 484, "strongest_harmonic_infrared_bands_[cm⁻¹,km/mol]": [[815, 83], [1473, 24], [3040, 141], [3129, 55], [3145, 80]], "atoms_Å": "Pt 0.000 0.000 0.000; C -1.848 0.809 1.115; C -1.958 1.242 -0.238; C -1.990 2.653 -0.708; C -2.054 0.085 -1.054; C -2.035 -1.066 -0.203; C -1.914 -0.617 1.128; H -1.780 1.452 1.977; H -1.656 2.732 -1.743; H -1.352 3.290 -0.095; H -3.008 3.049 -0.654; H -2.158 0.082 -2.127; H -2.102 -2.093 -0.524; H -1.858 -1.244 2.004; C 1.379 -0.517 1.428; H 1.136 0.001 2.357; H 2.390 -0.243 1.129; H 1.342 -1.595 1.596; C 1.289 1.523 -0.463; H 1.301 2.246 0.355; H 0.936 2.013 -1.373; H 2.304 1.166 -0.630; C 1.155 -1.132 -1.264; H 1.014 -0.791 -2.291; H 2.212 -1.060 -1.012; H 0.849 -2.177 -1.187"}}, {"species": "H2O", "name": "water", "formula": "H2O", "smiles": "O", "spin": "singlet"}, {"species": "Pt(MeCp)Me2(OH)", "name": "hydroxodimethyl(methylcyclopentadienyl)platinum", "formula": "C8H14OPt", "spin": "singlet", "spins_tried": ["singlet", "triplet", "quintet"], "starts_relaxed": {"by the learned potential": 46, "by DFT, until clearly higher": 11}, "in_PBE0-D3(BJ)": {"bonds_to_the_centre": [{"ligand": "MeCp", "count": 1, "binds": "by 5 of its 5 possible donor atoms", "distances_Å": {"Pt–C": [2.196, 2.207, 2.296, 2.321, 2.36]}, "sum_of_those_bonds'_orders": 1.03, "ligand's_intrinsic_charge_e": -0.29}, {"ligand": "Me", "count": 2, "distances_Å": {"Pt–C": 2.051}, "bond_order": 0.72, "relaxed_force_constant_N_per_m": 252, "ligand's_intrinsic_charge_e": -0.21}, {"ligand": "OH", "count": 1, "distances_Å": {"Pt–O": 1.992}, "bond_order": 0.55, "relaxed_force_constant_N_per_m": 281, "ligand's_intrinsic_charge_e": -0.48}], "angles_degrees": {"C–Pt–C": [84], "C–Pt–MeCp": [129, 130], "C–Pt–O": [87], "MeCp–Pt–O": [125]}, "centre's_charge_e": {"intrinsic": 1.16, "Bader": 0.75}, "dipole_moment_D": 2.98, "highest_filled_level_eV": -6.11, "orbital_gap_eV": 5.11, "zero_point_energy_kJ_per_mol": 523.6, "entropy_at_298_K_J_per_mol_K": 474, "strongest_harmonic_infrared_bands_[cm⁻¹,km/mol]": [[188, 52], [565, 49], [828, 78], [996, 60], [3047, 86]], "atoms_Å": "Pt 0.000 0.000 0.000; C 0.348 -1.496 -1.739; C -0.944 -1.784 -1.224; C -2.229 -1.595 -1.946; C -0.806 -2.145 0.144; C 0.580 -2.062 0.487; C 1.291 -1.656 -0.679; H 0.569 -1.199 -2.752; H -3.000 -2.262 -1.560; H -2.110 -1.776 -3.014; H -2.567 -0.562 -1.807; H -1.611 -2.430 0.802; H 1.018 -2.303 1.442; H 2.359 -1.529 -0.752; C 1.303 1.557 -0.290; H 1.499 1.665 -1.358; H 2.241 1.367 0.232; H 0.871 2.481 0.097; C -0.119 0.723 1.914; H -0.767 1.597 1.890; H -0.567 -0.045 2.547; H 0.866 0.985 2.298; O -1.472 1.267 -0.443; H -1.087 2.078 -0.780"}}, {"species": "CH4", "name": "methane", "formula": "CH4", "smiles": "C", "spin": "singlet"}], "run_times": ["search over shapes, conformers and spins, with the learned potential OrbMol-v2, 4 runs (3 to 26 atoms): 13 to 241 s each on 4 vCPUs (AMD EPYC).", "PBE0-D3(BJ) relaxations and vibrations, in the DFT code, 2 runs (24 to 26 atoms): 397 to 570 s each on 16 vCPUs (AMD EPYC).", "single points in four functionals, with PBE0's charges and bond orders, in the DFT code, 3 runs (24 to 29 atoms): 122 to 168 s each on 16 vCPUs (AMD EPYC).", "PBE0-D3(BJ) relaxations and vibrations, in the DFT code, 2 runs (3 to 5 atoms): 7 s each on 4 vCPUs (AMD EPYC).", "single points in four functionals, with PBE0's charges and bond orders, in the DFT code, 2 runs (3 to 5 atoms): 13 to 14 s each on 4 vCPUs (AMD EPYC).", "PBE0 single points without and with spin–orbit coupling, in the DFT code, 3 runs (24 to 29 atoms): 16 to 28 s each on 8 vCPUs (AMD EPYC).", "CCSD(T) in a triple-zeta basis, and MP2 in a quadruple-zeta one, in the DFT code, 3 runs (24 to 29 atoms): 34 to 67 s each on one H200.", "PBE0 single points without and with spin–orbit coupling, in the DFT code, 2 runs (3 to 5 atoms): 3 s each on 4 vCPUs (AMD EPYC).", "CCSD(T) in a triple-zeta basis, and MP2 in a quadruple-zeta one, in the DFT code, 2 runs (3 to 5 atoms): 3 to 5 s each on 4 vCPUs (AMD EPYC).", "search for the saddle point, with the learned potential OrbMol-v2 (29 atoms): 839 s on 4 vCPUs (AMD EPYC).", "PBE0-D3(BJ) saddle search and vibrations, in the DFT code (29 atoms): 233 s on 16 vCPUs (AMD EPYC)."]}